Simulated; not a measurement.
{"formula": "SrScBi", "space_group": "I4/mmm", "property": "orbital make-up of the electronic states", "method": {"name": "r²SCAN+rVV10, with Löwdin's projections of the states", "program": "our DFT code", "known_error": "In our tests on 61 crystals, our DFT code and VASP agreed within 0.05 eV on a centre and 1 point on a share nine times in ten, but another choice of orbitals often changes a share by 10 to 60% of itself, and typically moves a centre by 0.1 eV, or by 0.3 for an early metal's d and 0.7 for a metal's p."}, "notes": ["Our DFT code projects the states on free atoms' orbitals, made orthogonal by Löwdin's method, and our own script averages over energy, so counts and shares are approximate.", "A shell's centre is the mean energy of the middle 80% of its filled states, over all its element's atoms, and its marks are the means around their 10% and 90% points. Its count includes its share of the bonds, so a formally empty shell has one too.", "Energies are from the Fermi level, and states are counted down to −17 eV. A shell may have gaps between its marks, so its centre is a mean and needn't be a level. Weight in a distant band can pull a mark far out, and the centre too.", "Densities of states are of both spins, and are converged to about 5%, except beside narrow peaks and in dips. Those at the Fermi level are averaged over about 0.1 eV, so beside a steep edge they take in its tail.", "The rest of the states lies in shells that aren't named, such as most elements' outer s, or in no orbital, as between the atoms. Most metals' empty p shells aren't projected on, so their neighbours' counts and shares take in part of that weight.", "The empty d shell of Sr is projected on for the shares, and not for the counts.", "The d shells of Sr and Sc are wide enough to take in part of the neighbours' states, so their weight in the filled states and at the Fermi level can be too high.", "These states are calculated without spin–orbit coupling, which would split Bi 6p.", "The remaining notes are on the crystal's structure and ground state.", "r²SCAN+rVV10 can give a metal moments that are too large, or that the real one lacks, and can choose the wrong order."], "caution": "The crystal's structure or ground state is in some doubt; see the notes after the results.", "values": {"filled_shells": {"Sc 3d": {"electrons_per_atom": 1.9, "centre_eV": -1.39, "lower_mark_eV": -4.2, "upper_mark_eV": -0.2}, "Bi 6s": {"electrons_per_atom": 1.7, "centre_eV": -11.47, "lower_mark_eV": -11.7, "upper_mark_eV": -10.6}, "Bi 6p": {"electrons_per_atom": 4.5, "centre_eV": -2.99, "lower_mark_eV": -4.2, "upper_mark_eV": -2.1}}, "states_at_the_fermi_level_per_eV_per_atom": 0.66, "mean_states_per_eV_per_atom_in_ranges_from_the_fermi_level": {"−1.5 to 0 eV": 0.44, "−0.3 to 0 eV": 0.37, "0 to 0.3 eV": 0.87, "0 to 1.5 eV": 1.03}, "shares_at_the_fermi_level_percent": {"Sc 3d": 61, "Sr 4d": 27, "Bi 6p": 3, "the rest": 9}, "states_at_the_fermi_level_per_eV_per_atom_of_its_element": {"Sr 4d": 0.54, "Sc 3d": 1.2, "Bi 6s": 0.008, "Bi 6p": 0.061}}, "structure": {"cell": {"a": 4.697, "c": 17.089}, "sites": [["Sr", "4e", 0, 0, 0.1706], ["Sc", "4c", 0, 0.5, 0], ["Bi", "4e", 0, 0, 0.3758]], "relaxed_in": "r²SCAN+rVV10", "starting_structure": "a calculated one from the Alexandria database"}, "ground_state": {"method": "r²SCAN+rVV10", "program": "our DFT code", "energy_above_hull_meV_per_atom": 25, "magnetic_order": "ferromagnetic", "kind_of_order_is_decided_in_this_method": false}, "notes_on_the_results": {"notes": ["Within 1.5 eV of the Fermi level the density of states, per eV and atom and averaged over about 0.1 eV, is highest (1.40) at +0.40 eV. Within 1.5 eV of the Fermi level it is lowest (0.063) at the lower end of that range.", "The remaining notes are on the crystal's structure and ground state.", "The magnetic order is undecided, since the lowest states are too close to rank with confidence."]}, "run_times": {"this_property": ["Our DFT code, r²SCAN+rVV10 single point with density of states, 2 runs (6 atoms, 8×8×8 k-mesh, 15×15×15 k-mesh for the density of states, spin-polarised): 43 to 47 s each on 16 vCPUs (AMD EPYC).", "Of these, the runs added for the analysis of the shells (methods run: r²SCAN+rVV10) used 13 vCPU-minutes.", "Of these, the runs added for the analysis of the Fermi level (methods run: r²SCAN+rVV10) used 11 vCPU-minutes.", "A calculation may also rest on runs that weren't added for it."]}}